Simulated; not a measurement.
{"formula": "Ti3Ge", "space_group": "I-4", "property": "surface energy and work function", "of": {"face": "(1 0 0)", "termination": "Ti, with Ge at 0.09 Å and Ti at 0.56 Å beneath it as cut"}, "method": {"name": "r²SCAN on a slab", "program": "dft", "known_error": "In our r²SCAN tests on four faces of Fe and Ni, work functions were 0.25 to 1.0 eV too low, and Fe's mean surface energy matched measurement; other magnets' are untested."}, "notes": ["The surface stress is rough: in our test on one face of a metal, it went from 0.8 to 1.9 N/m with the mesh and the thickness.", "The moments are sizes, for each element's outermost atoms, however deep those lie. Each is within a sphere whose radius is about 0.4 of its atom's shortest bond, so a change in that bond at the face changes the value by that alone.", "The cut breaks 34.3 Ti–Ti (2.77 to 3.49 Å) and 15.2 Ti–Ge (2.62 to 2.75 Å) bonds per nm², for the two new faces together.", "The slab is bare and stoichiometric. A learned potential (PET-OMat) chose its cut and starting positions, from which r²SCAN relaxed it. A reconstruction may have been missed, and no other thickness was tried.", "The remaining notes are on the crystal's structure and ground state.", "A real form can lie above another if it is made at high pressure or temperature. DFT can also misrank two forms, as r²SCAN puts rutile above anatase, and hcp Co above bcc."], "caution": "Some of these results are doubtful; see the notes after them.", "values": {"surface_energy_J_per_m2": 1.89, "work_function_eV": 3.8, "tensile_surface_stress_averaged_over_directions_N_per_m": 0.8, "outer_atoms_move_out_from_slab_middle_A": {"Ti": -0.15}, "moment_within_spheres_of_topmost_atoms_μB": {"Ti": 1.03}, "their_moment_within_spheres_in_the_crystal_μB": {"Ti": 0.2}}, "structure": {"cell": {"a": 10.205, "c": 5.143}, "sites": [["Ti", "8g", 0.0281, 0.1449, 0.2313], ["Ti", "8g", 0.0834, 0.6073, 0.0358], ["Ti", "8g", 0.1842, 0.7172, 0.4933], ["Ge", "8g", 0.037, 0.2081, 0.7264]], "relaxed_in": "r²SCAN", "starting_structure": "a calculated one from the Materials Project", "slab": {"atoms": 32, "thickness_A": 10.2, "surface_cell": {"a": 5.14, "b": 10.21, "gamma": 90.0}}}, "ground_state": {"method": "r²SCAN", "program": "dft", "energy_above_hull_meV_per_atom": 16, "magnetic_order": "antiferromagnetic", "kind_of_order_is_decided_in_this_method": false}, "notes_on_the_results": {"notes": ["The slab was started in the crystal's magnetic order, and no other was tried, but the spins of some Ti atoms near a face turned over.", "Another cut of this face gives 2.02 J/m².", "The remaining notes are on the crystal's structure and ground state.", "Another structure of this formula, one built by analogy in space group P4_2/n, lies 10 meV per atom below the crystal.", "The magnetic order is undecided, since the lowest states are too close to rank with confidence. DFT often gives a metal weak moments that the real one lacks, so this one's may not be real."]}, "run_times": {"this_property": ["The learned potential PET-OMat, first guess at the structure, which DFT may not use (16 atoms): 11 s on 4 vCPUs (AMD EPYC).", "The learned potential PET-OMat, screening and relaxations of candidate slabs, 3 runs (at most 96 atoms): from 75 s (1 face) to 5.4 min (15 faces) on 16 vCPUs (AMD EPYC), summing to 9.2 min.", "r²SCAN relaxation in a fixed cell, 5 runs (spin-polarised, cell with vacuum): from 25 min (32 atoms, 64 k-points, 5 steps) to 1.7 h (48 atoms, 25 k-points, 13 steps) on 16 vCPUs (AMD EPYC), summing to 4.5 h.", "r²SCAN single point, 6 runs (spin-polarised): from 8.8 min (16 atoms, 858 k-points) to 36 min (16 atoms, 1,089 k-points) on 16 vCPUs (AMD EPYC), summing to 93 min.", "r²SCAN single point, 2 runs (48 atoms, 64 k-points, spin-polarised, cell with vacuum): 25 to 26 min each on 32 vCPUs (AMD EPYC).", "Together these used 127 vCPU-hours.", "These runs were for 5 cuts of its faces together."]}}